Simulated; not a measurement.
{"formula": "Cr2GaC", "space_group": "P6_3/mmc", "property": "relaxed structure and ground state", "method": {"name": "revPBE", "program": "dft", "in_general": "The crystal is relaxed with density functional theory in a plane-wave PAW code, using revPBE, a GGA functional, with spin. DFT starts from a learned potential's guess (PET-MAD or PET-OMat) where that lies near the starting structure, and from the starting structure too where the guess goes far. A few collinear magnetic orders are tried wherever a moment survives, and the relaxation keeps the starting symmetry unless such an order lowers it. All this is at 0 K, for perfectly ordered crystals, without zero-point energy, spin–orbit coupling, a Hubbard U or long-range dispersion forces."}, "values": {"volume_Å3_per_atom": 11.45, "density_g_per_cm3": 6.73, "formation_energy_eV_per_atom": -0.119, "band_gap_eV": 0.0, "magnetic_order": "antiferromagnetic", "net_spin_moment_μB_per_formula_unit": 0.0, "largest_atomic_spin_moment_μB": 0.8}, "structure": {"cell": {"a": 2.896, "c": 12.615}, "sites": [["Cr", "4f", "1/3", "2/3", 0.5842], ["Ga", "2c", "1/3", "2/3", 0.25], ["C", "2a", 0, 0, 0]], "relaxed_in": "revPBE", "starting_structure": "a calculated one from the Materials Project", "before_relaxation": {"space_group": "P6_3/mmc", "cell": {"a": 2.843, "c": 12.421}, "sites": [["Cr", "4f", "1/3", "2/3", 0.5855], ["Ga", "2c", "1/3", "2/3", 0.25], ["C", "2a", 0, 0, 0]]}}, "notes_on_the_results": {"notes": ["Relaxed Cr₂GaC: space group P6_3/mmc, 8 atoms in the primitive cell, 11.45 Å³ per atom, 6.73 g/cm³", "Neighbours: Cr has 3 C at 1.98 Å, 3 Ga at 2.68 Å and 9 Cr (3 at 2.70 and 6 at 2.90 Å). Ga has 6 Cr at 2.68 Å and 6 Ga at 2.90 Å [anticuboctahedron]. C has 6 Cr at 1.98 Å [CCr₆ octahedron, angles 86 to 94°].", "Formation energy: −0.119 eV per atom, from antiferromagnetic bcc Cr (space group Im-3m), α-Ga (space group Cmce) and graphite (space group P6_3/mmc).", "Magnetism: antiferromagnetic, with no net moment. Spins are opposed in 2/3 of the Cr–Cr pairs at 2.70 Å and in 2/3 at 2.90 Å. The spins form alternating (110) layers, 1.4 Å apart. The moments within atomic spheres, whose radii are about 0.4 of each atom's shortest bond and so grow with it, are Cr ±0.80, C ±0.04 μB.", "This is the lowest state found from 16 collinear starts. On the structure relaxed from parallel spins, rougher runs with fewer k-points give the states these energies in meV per Cr, by the share of Cr–Cr pairs that are opposed: this order (2/3 at 2.69 Å), −15.8; 1/3 at 2.69 Å (0.5 μB on Cr), −4.9; no moments, 0. With each relaxed and with the full k-points, this state lies 18.5 meV per Cr below the state without moments.", "This order strains the crystal by up to 0.2% and shifts atoms by up to 0.01 Å, which is averaged out in the structure above.", "Band gap (revPBE): none, so it is a metal. The density of states at the Fermi level, averaged over about 0.1 eV, is 0.79 per eV per atom."]}, "run_times": {"this_calculation": ["revPBE single point, 17 runs: from 6 s (8 atoms, 432 k-points, light settings) to 21 s (16 atoms, 216 k-points, spin-polarised, light settings) on 4 vCPUs, summing to 3.3 min.", "revPBE single point, 2 runs (16 atoms, spin-polarised): 21 s (600 k-points) and 39 s (468 k-points) on 16 vCPUs (AMD EPYC).", "revPBE relaxation, 4 runs (8 atoms): from 8 s (507 k-points, 5 steps) to 21 s (432 k-points, spin-polarised, 8 steps) on 4 vCPUs, summing to 59 s.", "revPBE relaxation, 3 runs (16 atoms, spin-polarised): from 13 s (180 k-points, 7 steps) to 23 s (216 k-points, 6 steps) on 16 vCPUs (AMD EPYC), summing to 50 s.", "revPBE single point, 2 runs (8 atoms, 432 k-points, spin-polarised, light settings): 9 s to 3.2 min each on 4 vCPUs.", "revPBE single point with band energies (16 atoms, 468 k-points, bands at 214 k-points, spin-polarised): 93 s on 16 vCPUs (Intel Xeon).", "Together these used 85 vCPU-minutes."]}}